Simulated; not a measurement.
{"formula": "K4Ti2(PO4)F9", "space_group": "P2_1/c", "property": "electric field gradients and quadrupole couplings", "method": {"name": "r²SCAN", "program": "dft", "known_error": "In our tests on 74 crystals, 83 quadrupole couplings of various elements lay typically 10% from the measured ones, and within 25% four times in five, though small ones can be far off."}, "notes": ["The gradients are for atoms at rest. Vzz is the tensor's principal value of largest size. A coupling is the size of eQVzz/h, for the isotope's tabulated quadrupole moment Q (Stone, IAEA, INDC(NDS)-0833, 2021). A site's number counts its element's sites in the structure's order.", "The remaining notes are on the crystal's structure and ground state.", "In a wide-gap oxide of Ti, V, Nb, Ta, Mo or W, the gap in r²SCAN is typically 0 to 15% below the measured edge of absorption, by our tests."], "caution": "Some of these results are doubtful; see the notes after them.", "values": {"sites": {"K1": {"Vzz_1e21_V_per_m2": -0.65, "asymmetry": 0.76, "isotope": "39K", "quadrupole_coupling_size_MHz": 0.941, "highest_NQR_line_MHz": 0.514}, "K2": {"Vzz_1e21_V_per_m2": 1.07, "asymmetry": 0.93, "isotope": "39K", "quadrupole_coupling_size_MHz": 1.55, "highest_NQR_line_MHz": 0.881}, "K3": {"Vzz_1e21_V_per_m2": -1.42, "asymmetry": 0.89, "isotope": "39K", "quadrupole_coupling_size_MHz": 2.07, "highest_NQR_line_MHz": 1.16}, "K4": {"Vzz_1e21_V_per_m2": -1.52, "asymmetry": 0.38, "isotope": "39K", "quadrupole_coupling_size_MHz": 2.21, "highest_NQR_line_MHz": 1.13}, "Ti1": {"Vzz_1e21_V_per_m2": -0.56, "asymmetry": 0.27, "Vzz_axis": "at 44° to its shortest bond (to F)", "isotope": "49Ti", "quadrupole_coupling_size_MHz": 3.34, "highest_NQR_line_MHz": 0.71}, "Ti2": {"Vzz_1e21_V_per_m2": -0.86, "asymmetry": 0.49, "Vzz_axis": "at 37° to its shortest bond (to F)", "isotope": "49Ti", "quadrupole_coupling_size_MHz": 5.13, "highest_NQR_line_MHz": 1.07}, "Ti3": {"Vzz_1e21_V_per_m2": 0.59, "asymmetry": 0.64, "Vzz_axis": "along its bonds to F and O", "isotope": "49Ti", "quadrupole_coupling_size_MHz": 3.53, "highest_NQR_line_MHz": 0.723}, "P": {"Vzz_1e21_V_per_m2": -3.6, "asymmetry": 0.11}, "O1": {"Vzz_1e21_V_per_m2": 9.03, "asymmetry": 0.1, "isotope": "17O", "quadrupole_coupling_size_MHz": 5.59, "highest_NQR_line_MHz": 1.67}, "O2": {"Vzz_1e21_V_per_m2": 8.85, "asymmetry": 0.17, "isotope": "17O", "quadrupole_coupling_size_MHz": 5.48, "highest_NQR_line_MHz": 1.63}, "O3": {"Vzz_1e21_V_per_m2": 7.92, "asymmetry": 0.09, "isotope": "17O", "quadrupole_coupling_size_MHz": 4.9, "highest_NQR_line_MHz": 1.47}, "O4": {"Vzz_1e21_V_per_m2": 8.59, "asymmetry": 0.17, "isotope": "17O", "quadrupole_coupling_size_MHz": 5.32, "highest_NQR_line_MHz": 1.59}, "F1": {"Vzz_1e21_V_per_m2": 4.12, "asymmetry": 0.05}, "F2": {"Vzz_1e21_V_per_m2": 3.95, "asymmetry": 0.23}, "F3": {"Vzz_1e21_V_per_m2": 4.07, "asymmetry": 0.14}, "F4": {"Vzz_1e21_V_per_m2": 4.64, "asymmetry": 0.17}, "F5": {"Vzz_1e21_V_per_m2": 4.3, "asymmetry": 0.12}, "F6": {"Vzz_1e21_V_per_m2": 4.35, "asymmetry": 0.11}, "F7": {"Vzz_1e21_V_per_m2": 4.82, "asymmetry": 0.17}, "F8": {"Vzz_1e21_V_per_m2": 4.04, "asymmetry": 0.15}, "F9": {"Vzz_1e21_V_per_m2": 4.4, "asymmetry": 0.1}}}, "structure": {"cell": {"a": 5.808, "b": 10.949, "c": 20.094, "beta": 105.89}, "sites": [["K", "4e", 0.1237, 0.2417, 0.1376], ["K", "4e", 0.3404, 0.0456, 0.8302], ["K", "4e", 0.3589, 0.0419, 0.3499], ["K", "4e", 0.4589, 0.7256, 0.4854], ["Ti", "2a", 0, 0, 0], ["Ti", "2c", 0, 0, 0.5], ["Ti", "4e", 0.2845, 0.7466, 0.7559], ["P", "4e", 0.0432, 0.7473, 0.0927], ["O", "4e", 0.0682, 0.6656, 0.5338], ["O", "4e", 0.1201, 0.6195, 0.073], ["O", "4e", 0.2031, 0.2501, 0.3976], ["O", "4e", 0.2392, 0.7139, 0.6591], ["F", "4e", 0.0575, 0.632, 0.7655], ["F", "4e", 0.0575, 0.6303, 0.241], ["F", "4e", 0.1506, 0.5372, 0.4312], ["F", "4e", 0.175, 0.5773, 0.9454], ["F", "4e", 0.2603, 0.1004, 0.5424], ["F", "4e", 0.2916, 0.0529, 0.0601], ["F", "4e", 0.3407, 0.7242, 0.3525], ["F", "4e", 0.4736, 0.127, 0.7211], ["F", "4e", 0.4735, 0.1373, 0.2404]], "relaxed_in": "r²SCAN", "starting_structure": "a measured one from the Crystallography Open Database"}, "ground_state": {"method": "r²SCAN", "program": "dft", "energy_above_hull_meV_per_atom": 0, "magnetic_order": "none"}, "notes_on_the_results": {"notes": ["Where the asymmetry is near 1, Vzz's sign and axis say little."]}, "run_times": {"this_property": ["r²SCAN single point with electric field gradients (80 atoms, 36 k-points): 47 s on 16 vCPUs (AMD EPYC)."]}}